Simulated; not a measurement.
{"formula": "SrMnAsF", "space_group": "P4/nmm", "property": "surface energy and band edges", "of": {"face": "(1 0 1)", "termination": "Sr, with MnF at 0.57 Å beneath it as cut"}, "method": {"name": "r²SCAN on a slab, with HSE06 for the band edges that are marked so", "program": "dft", "known_error": "Magnets with a gap are untested, and on ten faces of other crystals ionisation energies were on average 0.8 eV too low in r²SCAN and 0.4 eV off in HSE06, and up to 1.7 and 1.1 too low."}, "notes": ["The slab was started in the crystal's magnetic order, and no other was tried at the face.", "The moments are sizes, for each element's outermost atoms, however deep those lie. Each is within a sphere whose radius is about 0.4 of its atom's shortest bond, so a change in that bond at the face changes the value by that alone.", "The cut breaks 9.7 Sr–As (3.36 Å), 4.8 Mn–As (2.55 Å) and 4.8 Sr–F (2.48 Å) bonds per nm², besides 4.8 Mn–Mn (2.92 Å) contacts, for the two new faces together.", "The slab's atoms weren't shaken in DFT, so any distortion that orders the orbitals at the face may have been missed. In our tests with a U on six faces whose ions have a choice of orbitals, shaking lowered two surface energies, by 12 and 23%.", "The slab is bare and stoichiometric. A learned potential (PET-OMat) chose its cut and starting positions, from which r²SCAN relaxed it, with its middle held. A reconstruction may have been missed.", "The remaining notes are on the crystal's structure and ground state.", "r²SCAN can choose the wrong magnetic order, or give one to a crystal that really has none."], "caution": "Some of these results are doubtful; see the notes after them.", "structure": {"origin_choice": 2, "cell": {"a": 4.129, "c": 9.104}, "sites": [["Sr", "2c", 0.25, 0.25, 0.3485], ["Mn", "2a", 0.75, 0.25, 0], ["As", "2c", 0.25, 0.25, 0.835], ["F", "2b", 0.75, 0.25, 0.5]], "relaxed_in": "r²SCAN", "starting_structure": "a calculated one from the Open Quantum Materials Database", "slab": {"atoms": 40, "thickness_A": 18.8, "surface_cell": {"a": 4.13, "b": 10.0, "gamma": 90.0}}}, "values": {"surface_energy_J_per_m2": 0.87, "ionisation_energy_eV": 2.5, "electron_affinity_eV": 1.41, "ionisation_energy_hse06_eV": 2.86, "electron_affinity_hse06_eV": 1.0, "gap_at_face_eV": 1.09, "tensile_surface_stress_averaged_over_directions_N_per_m": -0.1, "outer_atoms_move_out_from_slab_middle_A": {"Sr": -0.27}, "moment_within_spheres_of_topmost_atoms_μB": {"Mn": 4.04}, "their_moment_within_spheres_in_the_crystal_μB": {"Mn": 3.93}}, "ground_state": {"method": "r²SCAN", "program": "dft", "energy_above_hull_meV_per_atom": 0, "magnetic_order": "antiferromagnetic"}, "notes_on_the_results": {"notes": ["Those differ slightly, which adds to the error of any difference between the runs, and can by itself fail a check.", "The remaining notes are on the crystal's structure and ground state.", "Without a U, the gap in r²SCAN of a compound with moments on an open d shell can be several times too narrow."]}, "run_times": {"this_property": ["The learned potential PET-OMat, first guess at the structure, which DFT may not use (8 atoms): 10 s on 4 vCPUs (AMD EPYC).", "The learned potential PET-OMat, screening and relaxations of candidate slabs, 4 runs (at most 96 atoms): from 35 s (1 face) to 1.7 min (13 faces) on 16 vCPUs (AMD EPYC), summing to 3.8 min.", "r²SCAN relaxation in a fixed cell, 6 runs (spin-polarised, cell with vacuum): from 38 s (24 atoms, 8 k-points, 6 steps) to 3.8 min (72 atoms, 6 k-points, 5 steps) on 16 vCPUs, summing to 8.5 min.", "r²SCAN single point, 12 runs (spin-polarised): from 16 s (8 atoms, 1,568 k-points) to 6.3 min (24 atoms, 196 k-points, cell with vacuum) on 16 vCPUs, summing to 16 min.", "r²SCAN single point, 7 runs (spin-polarised): from 15 s (8 atoms, 75 k-points) to 81 s (24 atoms, 6 k-points, cell with vacuum) on 4 vCPUs (Intel Xeon), summing to 4.0 min.", "r²SCAN single point with band energies, 3 runs (spin-polarised, cell with vacuum): from 83 s (40 atoms, 15 k-points, bands at 21 k-points) to 7.0 min (72 atoms, 8 k-points, bands at 18 k-points) on 16 vCPUs, summing to 13 min.", "r²SCAN single point with band energies (8 atoms, 75 k-points, bands at 1 k-point, spin-polarised): 13 s on 4 vCPUs (Intel Xeon).", "HSE06 single point with band energies (8 atoms, 75 k-points, bands at 1 k-point, spin-polarised): 13 s on 16 vCPUs (AMD EPYC).", "HSE06 single point, 3 runs (spin-polarised, cell with vacuum): from 1.9 min (24 atoms, 6 k-points) to 4.3 min (48 atoms, 3 k-points) on 16 vCPUs, summing to 8.7 min.", "r²SCAN single point, 2 runs (48 atoms, spin-polarised, cell with vacuum): 4.2 min (16 k-points) and 19 min (100 k-points) on 16 vCPUs.", "Together these used 20 vCPU-hours.", "These runs were for 5 cuts of its faces together."]}}